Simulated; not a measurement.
{"film": "amorphous In–Ga–Zn oxide (In:Ga:Zn = 2:1:1)", "defect": "an oxygen vacancy", "method": "Plane-wave PAW DFT in VASP 6.6.1, with the potentials In_d, Ga_d_GW, Zn, O and H, at 450 eV, in a periodic amorphous cell of about 72 metal atoms, made self-consistent at the one k-point (¼, ¼, ¼). Each run begins with a rough one in PBEsol, which in a charged cell gives a BRMIX warning, as it starts from neutral atoms. Every run is a single point at a structure that r²SCAN relaxed in our DFT code, in a cell that a learned potential had quenched. A defect's structure is a minimum from a search about one site. It needn't be the lowest there, nor its charge the stable one. The cell has one defect for about 100 O, and a uniform background cancels any charge. Its O are matched to the perfect film's by the least movement, which also names any vacant site, and a distance from the defect is from the nearest of that site and its H. r²SCAN and LAK are meta-GGAs, and HSE06 is a screened hybrid. A quadrupole coupling, as NMR sees it, is C_Q = eQV_zz/h, where V_zz is the largest principal value in size of the electric field gradient at the nucleus, with the atoms at rest and no spin. η is that tensor's asymmetry, from 0 to 1, and near 1 the sign of C_Q means little. Q is 2.85783 for ²H, −25.58 for ¹⁷O, 772 for ¹¹⁵In, 107 for ⁷¹Ga and 122 for ⁶⁷Zn, in mb (Pyykkö, Mol. Phys. 116, 1328, 2018), the last good to 8%. The cores are frozen, so their polarisation is left out. The atoms described are any H, any hydroxyl's O, the nearest metal to any H on metal and, where electrons are trapped, the nearby metal or pair of metals whose spheres gain most s electrons in r²SCAN. Beside an H, those must also match the metals that hold the electrons in our DFT code. If that leaves no O or no metal, the most changed one is added, which is that within 4 Å whose 1s level the defect moves most, up or down. In, Ga and Zn count as bonded to O within 2.65, 2.35 and 2.5 Å, and to H within 2.45, 2.2 and 2.25, and H to O within 1.3.", "film's_making": "The film is modelled by 8 cubic, periodic and stoichiometric cells of 171 atoms, with no surface and no hydrogen of their own. A learned potential cooled each from a melt, at 10 K/ps from 1,900 to 700 K, at no pressure. r²SCAN relaxed the cells to zero pressure, though a cube keeps a shear stress of about 1 GPa, and aged them: it put a vacancy (neutral, and +2) or a proton at each O, or a hydride beside each metal atom, relaxed, undid that and relaxed again, and kept any form that was over 0.04 eV lower with no O–O or metal–metal bond. A wider search can still find lower ones. A sputtered or ALD film isn't made so, and its structure may differ.", "known_errors": "Against PySCF's r²SCAN with all electrons in 11 small molecules, the gradients at In, Ga and Zn were on average 10 to 12% too small with the usual potentials, and 2 to 4% with semicore ones, which free the next s and p shells. With either they were about 4% too small at O, and 3% too large at H. In four cells of amorphous InGaZnO₄, semicore potentials raised In's by 10%, Ga's by 9% and Zn's by 4%. No value here is corrected for that. In five defects' cells with the usual potentials, a cutoff of 600 eV or four k-points moved an element's in r²SCAN by under 1% on average. No larger cell was tried, and no second code has repeated a film.", "lab_check": "Against seven measured couplings of Zn, Ga and O in crystalline oxides and hydroxides, r²SCAN's median miss was 20%, which misses our bar of 15%, LAK's 20% and HSE06's 18%. r²SCAN's were 20 to 26% too small at three Ga, 43% at the one Zn, and up to 17% too large at three O. With semicore potentials, which we tried afterwards, its median miss was 18%. We found none at In or H, or in a film.", "series": "Quadrupole couplings: oxygen vacancies in amorphous In–Ga–Zn oxide (In:Ga:Zn = 2:1:1)", "cell": {"name": "cell 2, site 152", "atoms_with_no_defect": "In36 Ga18 Zn18 O99", "side_Å": 13.01, "film's_density_g/cm³": 6.1}, "charge": "+2", "metals_about_the_vacant_site_in_the_perfect_film": "InGa2", "atoms_within_4_Å_of_the_defect_or_described_below,_by_their_numbers_in_this_cell,_xyz_in_Å": "the vacant site: 0.00 0.00 0.00; In 16: -0.82 1.33 1.37; O 124: -2.28 0.41 0.22; O 158: 2.28 1.03 -0.27; Ga 43: -2.11 -1.46 0.00; O 131: -0.78 -2.40 0.89; O 128: -0.11 2.69 -0.41; Ga 49: 1.26 1.89 -1.55; O 114: 0.75 -2.13 -1.93; O 140: 0.25 1.17 -2.89; O 134: -0.79 -0.07 3.05; Zn 69: -0.01 -1.80 2.63; In 30: 3.19 -0.55 0.78; O 79: 0.58 2.43 2.39; O 145: 2.33 0.10 2.59; O 89: -2.34 -1.93 -1.73; O 153: 2.50 -2.49 0.57; In 25: 0.74 -3.49 -0.29; In 3: 1.07 -0.72 -3.39", "nuclei": [{"nucleus": "¹⁷O of atom 114", "is": "the most changed O within 4 Å", "neighbours_(and_how_many_O_each_metal_has)": "In at 2.06 Å (5 O), In at 2.13 Å (6 O), In at 2.15 Å (5 O)", "from_the_defect_Å": 2.97, "in_the_perfect_film": "Ga at 1.97 Å (4 O), In at 2.19 Å (5 O), In at 2.24 Å (6 O), In at 2.34 Å (6 O)", "moved_from_there_Å": 0.26, "in_the_perfect_film_in_r²SCAN": {"C_Q_MHz": -3.71, "η": 0.51}, "C_Q_MHz": {"r²SCAN": 5.33, "LAK": 4.83, "HSE06": 5.67}, "η": {"r²SCAN": 0.96, "LAK": 0.98, "HSE06": 0.95}}, {"nucleus": "¹¹⁵In of atom 16", "is": "the most changed metal within 4 Å", "neighbours": "O at 2.05, 2.07, 2.19, 2.19 and 2.35 Å; nearest metal In at 3.21 Å", "from_the_defect_Å": 2.08, "in_the_perfect_film": "O at 2.09, 2.10, 2.12, 2.15, 2.25 and 2.53 Å; nearest metal Ga at 3.08 Å", "moved_from_there_Å": 0.25, "in_the_perfect_film_in_r²SCAN": {"C_Q_MHz": -225, "η": 0.43}, "C_Q_MHz": {"r²SCAN": -358, "LAK": -355, "HSE06": -379}, "η": {"r²SCAN": 0.87, "LAK": 0.86, "HSE06": 0.88}}], "other_atoms_within_4_Å": {"columns": "the atom (and its neighbours), its distance from the defect in Å, C_Q in MHz in the perfect film in r²SCAN, the same here in r²SCAN, LAK and HSE06, and η here in r²SCAN", "rows": ["O 124 (In2Ga, was In2Zn) 2.33 3.82 6.49 6.03 6.77 0.17", "O 158 (In2Ga) 2.51 5.12 4.93 4.65 5.15 0.93", "Ga 43 (4 O) 2.57 -27.4 18.1 18.2 19.0 0.91", "O 131 (In2GaZn) 2.68 -2.06 -2.73 -2.59 -2.80 0.21", "O 128 (In3Ga) 2.72 2.51 -1.39 -1.36 -1.38 0.61", "Ga 49 (4 O) 2.75 14.7 -23.6 -23.8 -24.7 0.36", "O 140 (InGaZn) 3.12 5.86 5.85 5.48 6.03 0.64", "O 134 (In3Zn) 3.15 2.23 -2.98 -2.82 -3.19 0.98", "Zn 69 (4 O) 3.19 -26.2 28.5 29.1 29.1 0.83", "In 30 (5 O) 3.32 231 208 206 218 0.68", "O 79 (In2GaZn) 3.46 -2.35 -2.54 -2.39 -2.63 0.41", "O 145 (InGa2) 3.49 5.09 4.37 4.10 4.55 0.20", "O 89 (Ga2, was InGa2) 3.49 -5.42 4.95 4.59 5.15 0.68", "O 153 (In4) 3.58 -2.46 -2.39 -2.19 -2.53 0.43", "In 25 (6 O) 3.58 -103 122 122 130 0.52", "In 3 (5 O) 3.63 -290 247 242 261 0.32"]}, "run_times": ["r²SCAN ground state, with core levels and field gradients, in VASP, 2 runs (170 to 171 atoms): 487 to 616 s each on 16 vCPUs (AMD EPYC).", "LAK ground state, with core levels and field gradients, in VASP (170 atoms): 506 s on 16 vCPUs (Intel Xeon).", "HSE06 ground state, with core levels and field gradients, in VASP (170 atoms): 3,200 s on 16 vCPUs (AMD EPYC)."]}